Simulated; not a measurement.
{"formula": "FrZnNiF6", "space_group": "Imma", "property": "orbital make-up of the electronic states", "method": {"name": "r²SCAN+U (U = 2.4 eV on Ni), with Löwdin's projections of the states", "program": "our DFT code", "known_error": "In our tests on eleven compounds of Cr to Ni, VASP's U, which acts on other orbitals than our DFT code's, gave the d states 1 to 9 points more of the valence edge, in one made the lowest empty state another band's, and moved the d states' centre up by up to 0.4 eV and the anion's p down by up to 0.6 in the five where those were compared, while another choice of orbitals often changes a share by 10 to 60% of itself."}, "notes": ["Our DFT code projects the states on free atoms' orbitals, made orthogonal by Löwdin's method, and our own script averages over energy, so counts and shares are approximate.", "A shell's centre is the mean energy of the middle 80% of its filled states, over all its element's atoms, and its marks are the means around their 10% and 90% points. Its count includes its share of the bonds, so a formally empty shell has one too.", "What a shell has below the lowest energy that is counted, as in the 2s bands of N, O and F, is left out, so its count can be short.", "In our tests against measurement (in arXiv:1505.05245 and arXiv:2007.11150), r²SCAN put the d states of Zn and Cd 1.6 to 3.2 eV too high.", "Energies are from the valence-band top, and states are counted down to −12 eV, or −17 for Zn 3d. A shell may have gaps between its marks, so its centre is a mean and needn't be a level. Weight in a distant band can pull a mark far out, and the centre too.", "The U lowers the filled states of the shell that it acts on and raises the empty ones, so these figures depend on its size.", "The shares of the highest filled and the lowest empty state are means over any states that are degenerate with them. Those within 0.3 eV can differ, since a flatter band nearby can outweigh that state.", "The rest of the states lies in shells that aren't named, such as most elements' outer s, or in no orbital, as between the atoms. Most metals' empty p shells aren't projected on, so their neighbours' counts and shares take in part of that weight.", "The values leave out spin–orbit coupling.", "The remaining notes are on the crystal's structure and ground state.", "Nearly all the compounds of Fr from which the hull is built are copies of like elements' compounds, so a missing competing phase is likelier than usual.", "In our tests on five chlorides and bromides, the gap in r²SCAN with a U was up to 1.5 eV too narrow. We have tested no fluoride, whose gap may be several eV too narrow.", "r²SCAN+U can choose the wrong magnetic order, or give one to a crystal that really has none."], "caution": "The crystal's structure or ground state is in some doubt; see the notes after the results.", "values": {"filled_shells": {"Zn 3d": {"electrons_per_atom": 9.9, "centre_eV": -3.25, "lower_mark_eV": -5.0, "upper_mark_eV": -1.1}, "Ni 3d": {"electrons_per_atom": 7.9, "centre_eV": -3.04, "lower_mark_eV": -5.3, "upper_mark_eV": -0.8}, "F 2p": {"electrons_per_atom": 5.7, "centre_eV": -2.78, "lower_mark_eV": -5.2, "upper_mark_eV": -1.0}}, "shares_within_0.3_eV_of_the_valence_band_top_percent": {"F 2p": 61, "Ni 3d": 28, "Zn 3d": 8, "the rest": 2}, "shares_within_0.3_eV_of_the_conduction_band_bottom_percent": {"Ni 3d": 51, "F 2p": 44, "Zn 3d": 3, "the rest": 3}, "shares_of_the_highest_filled_state_percent": {"F 2p": 63, "Ni 3d": 27, "Zn 3d": 9, "the rest": 2}, "shares_of_the_lowest_empty_state_percent": {"Ni 3d": 50, "F 2p": 43, "Zn 3d": 5, "the rest": 2}}, "structure": {"cell": {"a": 7.151, "b": 7.479, "c": 10.137}, "sites": [["Fr", "4e", 0, 0.25, 0.6287], ["Zn", "4c", 0.25, 0.25, 0.25], ["Ni", "4a", 0, 0, 0], ["F", "4e", 0, 0.25, 0.3252], ["F", "4e", 0, 0.25, 0.9358], ["F", "16j", 0.1821, 0.0505, 0.1207]], "relaxed_in": "r²SCAN+U (U = 2.4 eV on Ni)", "starting_structure": "a guess, made by putting other elements into another crystal's structure, with its cell estimated from like compounds, by learned potentials and a fit to DFT's volumes"}, "ground_state": {"method": "r²SCAN+U", "program": "our DFT code", "energy_above_hull_meV_per_atom": 1, "magnetic_order": "antiferromagnetic"}, "notes_on_the_results": {"notes": ["The remaining notes are on the crystal's structure and ground state.", "The electrons with a U may settle in several states, and this is the lowest that a search found in this cell."]}, "run_times": {"this_property": ["Our DFT code, r²SCAN+U single point with density of states (36 atoms, 48 k-points, 384-point k-mesh for the density of states, spin-polarised): 3.7 min on 16 vCPUs (Intel Xeon)."]}}